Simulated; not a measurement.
{"property": "adsorption energy", "adsorbate": "RuCp2", "adsorbate_name": "bis(cyclopentadienyl)ruthenium", "adsorbate_formula": "C10H10Ru", "surface": "α-quartz SiO₂(10-10) with 7.6 vicinal silanols per nm²", "series": ["Adsorption of RuCp2 on hydroxylated SiO₂, changing its form and face"], "definition": "The energy of the slab with one adsorbate, less those of the relaxed clean slab and the free adsorbate, so that a negative one means binding. It has no zero-point, thermal or spin–orbit term.", "method": "Plane-wave PAW DFT, with a dipole correction and Gaussian smearing of 0.01 eV, extrapolated to none. r²SCAN+rVV10 relaxed the slabs at a cutoff of 570 eV with the Γ point. rev-vdW-DF2, RPBE-D3, HSE06-D3 and ωB97M-V are self-consistent single points on those structures, at 510 eV (570 for ωB97M-V). D3 is the dftd3 library's, with zero damping for RPBE and Becke–Johnson damping for HSE06. The free adsorbate is in a box, at Γ, relaxed from a conformer that the learned potential OrbMol chose. The DFT code's cutoffs are the middle of a smooth edge, and its single points have its search for lower electronic states. The slab's runs have no spin, and that with the adsorbate was tested for a magnetic state.", "slab": "The slab was cut from the bulk crystal, with six planes of Si. Its lowest layers are held at the bulk's places, and their cut bonds are capped with OH. Its top was annealed with the learned potential PET-MAD-S 1.6, and r²SCAN+rVV10 then chose among several forms. Its cell has 30 Si, 70 O and 20 H, and one adsorbate on one side, which is 0.76 per nm².", "search": "The learned potential PET-MAD with D3 and another learned potential proposed poses from 240 starts and 48 further moves. DFT took a few steps in 14 trials, and went on to relax 4. The search was for the whole molecule, and didn't look for its reactions, whose products may lie much lower. A further search with PET-MAD, from 80 more starts, let the molecule's ligands slip on its metal, and DFT's trials include its best whole poses. Starts were put in contact, so a barrier may lie between the gas and a structure here.", "known_errors": "Against 14 measured energies of small molecules on hydroxylated silica, r²SCAN+rVV10 failed our check. It missed them by 0.51 eV on average (95% of their mean), mostly binding too strongly, and changes between like cases by 0.30 eV (326%). The other methods' errors in the energies were 83% in rev-vdW-DF2, 78% in RPBE-D3, 101% in HSE06-D3 and 93% in ωB97M-V. All but one of those cases set a powder against the best site of a small patch of glass, which has deep hollows and strained Si. They leave out additions across a Si–O bond, by a rule made after the first results. On quartz, the one crystal, r²SCAN+rVV10's error was 5%. None of those adsorbates had Ru. In 76 adsorptions of molecules on silicon and, less often, its oxide and nitride, mostly weak ones, the mean differences from our values corrected to CCSD(T) were 8% (0.05 eV) for r²SCAN+rVV10, 10% for rev-vdW-DF2, 12% for ωB97M-V, 15% for RPBE-D3 and 17% for HSE06-D3. In 70 random cases, two searches that were at least as thorough as this one differed by over 0.05 eV in five (by up to 1.2 eV, or about 50%), and in a sixth only one of them found a minimum with the molecule whole. So a lower structure is missed in a few per cent or more. In 25 cases, 1.3 to 2 times the area moved the energy by 0.02 eV on average (1%), and 0.19 at most. In 27 cases on nine crystalline faces, a slab half as thick again moved it by 0.01 eV on average (1%) and 0.08 at most, but on rutile TiO₂(110) the thickness moved it by up to 0.3 eV (12%).", "adsorption_energy_eV": {"r²SCAN+rVV10": -0.62, "rev-vdW-DF2": -0.51, "RPBE-D3": -0.55, "HSE06-D3": -0.63, "ωB97M-V": -0.65}, "agreement": "The 5 functionals agree on the sign. They span 0.14 eV, or 23% of r²SCAN+rVV10's value.", "log10_of_the_desorption_rate_per_s": {"about": "Only an estimate, which takes the binding energy for the barrier. Its prefactor of 1e16 per second is assumed, and could be off by two or three powers of ten. Each 0.1 eV of error in the energy is about another, and r²SCAN+rVV10 mostly binds too strongly, so the true rate is probably higher, and may lie outside the range. A reaction may come first.", "150 °C": {"r²SCAN+rVV10": 9, "range_over_the_functionals": [8, 10]}, "300 °C": {"r²SCAN+rVV10": 11, "range_over_the_functionals": [10, 12]}}, "in_r²SCAN+rVV10": {"geometry": {"about": "A bond here is a distance within 0.4 Å of the sum of two covalent radii, or 0.3 Å with H.", "binding": "No atom of it is within bonding distance of the surface, and it has no ordinary hydrogen bond.", "pair_that_comes_nearest_to_a_bond_ang": {"adsorbate Ru to surface H": 2.57}, "height_of_its_lowest_C_over_the_outermost_O_ang": 2.07, "its_most_changed_bonds_free_and_adsorbed_ang": {"Ru–C": [[2.178, 2.208], [2.178, 2.205], [2.178, 2.195], [2.178, 2.195]]}, "largest_move_in_the_slab_but_for_H_ang": {"O": 0.32}, "shortest_distance_to_its_periodic_images_ang": 6.3}, "parts_of_the_energy_eV": {"straining_the_slab": 0.19, "straining_the_adsorbate": 0.07, "between_its_periodic_images_without_the_slab": 0.0, "joining_the_two_in_those_shapes": -0.88}, "rVV10's_term_within_the_whole_eV": -0.4, "bader_charges_e": {"net_on_the_adsorbate's_atoms": 0.07}, "dipole_of_the_free_adsorbate_debye": 0.0, "shift_of_the_vacuum_level_on_adsorption_eV": -0.59, "other_relaxed_structures": [{"binding": "No atom of it is within bonding distance of the surface, and it has no ordinary hydrogen bond.", "energy_from_the_same_zero_eV": -0.59}], "structure": {"about": "In Å, from the slab's nearest atom, with z along the outward normal.", "cell_ang": [[11.121, 0.0, 0.0], [0.937, 11.766, 0.0], [0.0, 0.0, 30.0]], "adsorbate": ["Ru 0.29 0.52 2.50", "C 1.52 -0.87 3.61", "C 2.13 0.42 3.64", "C 2.46 0.80 2.31", "C 2.06 -0.27 1.45", "C 1.48 -1.30 2.25", "H 1.16 -1.43 4.46", "H 2.30 1.02 4.53", "H 2.94 1.71 1.99", "H 2.23 -0.31 0.39", "H 1.10 -2.25 1.89", "C -1.03 1.88 3.56", "C -1.64 0.59 3.49", "C -1.86 0.28 2.11", "C -1.39 1.38 1.34", "C -0.86 2.37 2.22", "H -0.73 2.39 4.46", "H -1.90 -0.04 4.33", "H -2.33 -0.61 1.72", "H -1.48 1.47 0.27", "H -0.45 3.32 1.93"], "nearest_atoms_of_the_slab": ["H 0.00 0.00 0.00", "H 0.56 -1.92 -0.67", "O -3.48 -0.54 -0.56", "O 0.99 -2.80 -0.61", "O -0.03 -0.35 -0.92", "O -0.52 4.26 -0.58", "O 3.70 1.90 -0.58", "H -3.81 0.38 -0.59", "O 2.16 0.38 -2.28", "H 3.36 -2.64 -0.61", "O 0.37 2.15 -1.72", "O -2.14 2.70 -2.17", "H 3.26 2.77 -0.59", "Si -0.68 3.36 -1.92", "Si 3.61 1.02 -1.94", "O -4.33 2.02 -0.89", "Si 0.56 0.60 -2.11", "H -0.97 5.13 -0.58", "O 4.62 -0.21 -1.72", "O 4.28 -2.72 -0.91", "H 1.61 4.39 -0.62", "Si -3.73 2.95 -2.09", "Si -3.34 -1.36 -1.93", "Si 4.80 -1.76 -2.13", "O 2.55 4.34 -0.85"]}}, "orbital_levels_from_the_vacuum_eV": {"about": "A thin slab's edges differ from a thick crystal's, and may be those of either face. An empty level within 1.2 eV of the vacuum is left out.", "r²SCAN+rVV10": {"clean_slab_over_the_whole_zone": {"highest_filled": -8.49, "lowest_empty": -2.05}, "free_adsorbate": {"highest_filled": -4.82}, "with_the_adsorbate_on_the_mesh": {"highest_filled": -4.91, "lowest_empty": -1.45, "shares_of_those_on_the_adsorbate": [0.99, 0.02]}}, "HSE06": {"clean_slab_over_the_whole_zone": {"highest_filled": -9.4, "lowest_empty": -1.85}, "free_adsorbate": {"highest_filled": -5.63}, "with_the_adsorbate_on_the_mesh": {"highest_filled": -5.67, "lowest_empty": -1.28, "shares_of_those_on_the_adsorbate": [1.0, 0.01]}}}, "runs_below": "They are those on the slab with its adsorbate, and any that ran out of memory. The references' had like inputs, and are left out with their warnings. The first steps were stopped after six on purpose, which the DFT code can call a failure.", "run_times": ["relaxations with a learned potential, and not DFT (141 atoms): 37 s on one shared H100.", "search for poses with the learned potential PET-MAD-S 1.6.0 and D3, 2 runs (141 atoms): 1,594 to 2,277 s each on 16 vCPUs (AMD EPYC).", "r²SCAN+rVV10 first steps from several poses in the DFT code, 4 runs (141 atoms): 134 to 320 s each on 8 vCPUs (AMD EPYC).", "r²SCAN+rVV10 relaxation, 5 runs (141 atoms): 27 to 440 s each on 8 vCPUs (AMD EPYC, Intel Xeon).", "r²SCAN+rVV10 single point, 2 runs (141 atoms): 123 to 358 s each on 8 vCPUs (AMD EPYC, Intel Xeon).", "rev-vdW-DF2 and RPBE single points (141 atoms): 36 s on 8 vCPUs (AMD EPYC).", "HSE06 single point (141 atoms): 233 s on 8 vCPUs (AMD EPYC).", "ωB97M-V single point (141 atoms): 758 s on 8 vCPUs (AMD EPYC)."]}